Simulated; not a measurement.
{"formula": "NiPt3", "space_group": "P4/mmm", "property": "phonon-limited electrical resistivity", "method": {"name": "Harmonic phonons and their coupling to each spin's electrons by linear response in PBEsol, without spin–orbit coupling, and then the Boltzmann equation with the spins held in the ground state's order, whose result our own script scales to the converged plasma energies", "program": "dft", "known_error": "It leaves out magnons and disorder of the spins, and in our tests it gave 0.24 to 0.79 times the measured resistivities of seven magnets that are ordered at 300 K, and Fe's current a polarisation of 21%, against 77% measured in a film (arXiv:2412.20531). Those tests had a wider smearing, of Methfessel and Paxton's kind, than this run, whose Gaussian of 0.05 eV we haven't tested against measurements."}, "notes": ["Ni and Pt are ordered here on sites with like surroundings, over which a real sample may mix them at random. The resistivity is the ordered model's. Scattering by disorder is left out, and can far outweigh the phonons', so the disordered alloy's may be many times higher.", "The mesh of phonons stands for a supercell 11 Å wide.", "The resistivity that is given without an axis is the inverse of the conductivity's mean over directions, any mean free path is a mean too, and each plasma energy a root mean square.", "The current is shared between the spins by Ziman's formula, as if only phonons scattered, and no collision flipped a spin.", "Magnons and disorder of the spins are left out. They add to the resistivity and mix the two spins' currents, the more so the nearer the ordering temperature is, which isn't calculated here. Spin–orbit coupling, which mixes the spins, is left out too, and may matter with Pt.", "A magnet's phonons are interpolated plainly, with no correction from the mesh for the Fermi surface, which can put λ a fifth or more off.", "These numbers are for spins that are held in order, which can itself make directions differ. If the real crystal orders only below 300 K, or not at all, then at 300 K its current isn't polarised, and any disordered moments may scatter more than the phonons do.", "It's in PBEsol since the DFT code's linear response in r²SCAN doesn't take magnets.", "The remaining notes are on the crystal's structure and ground state.", "r²SCAN can give a metal moments that are too large, or that the real one lacks, and can choose the wrong order."], "caution": "Some of these results are doubtful; see the notes after them.", "structure": {"cell": {"a": 2.744, "c": 7.564}, "sites": [["Ni", "1a", 0, 0, 0], ["Pt", "1b", 0, 0, 0.5], ["Pt", "2h", 0.5, 0.5, 0.2284]], "relaxed_in": "r²SCAN", "starting_structure": "a calculated one from the Alexandria database"}, "values": {"resistivity_300K_microohm_cm": 7.2, "resistivity_by_axis_300K_microohm_cm": {"a": 6.9, "c": 7.8}, "current_weighted_mean_free_path_300K_nm": 9.9, "currents_spin_polarisation_towards_the_majority_percent": 8, "largest_size_of_that_polarisation_along_any_direction_percent": 10, "carriers_by_spin": {"majority": {"plasma_energy_eV": 5.1, "states_at_fermi_level_per_eV_per_atom": 0.69, "electron_phonon_coupling_lambda": 0.28, "transport_electron_phonon_coupling": 0.32}, "minority": {"plasma_energy_eV": 5.1, "states_at_fermi_level_per_eV_per_atom": 0.77, "electron_phonon_coupling_lambda": 0.34, "transport_electron_phonon_coupling": 0.37}}}, "ground_state": {"method": "r²SCAN", "program": "dft", "energy_above_hull_meV_per_atom": 3, "magnetic_order": "ferromagnetic"}, "notes_on_the_results": {"notes": ["The values aren't for the structure given, but for the one to which it relaxes again in PBEsol, where its volume is 2.1% smaller. The moments within its atoms' spheres are 33% below the ground state's, and its net moment is 1.40 μB per formula unit, against the ground state's 2.02.", "Any mean free path isn't scaled to the converged plasma energies, and its convergence wasn't checked. With an eighth of the points on the mesh for the Fermi surface, the resistivity differs by up to 3%. For any spin that carries much of the current, the full mesh's density of states is within 3% of the converged one. The phonons' own mesh wasn't refined. At q = (0, 0, 0.5), q = (0.5, 0, 0), q = (0.5, 0, 0.5) and q = (0.5, 0.5, 0) in the reciprocal axes of the cell that is given, where a distortion would double the primitive cell, the phonons are merely interpolated, so an instability there could be missed."]}, "run_times": {"this_property": ["PBEsol single point (4 atoms, 144 k-points, spin-polarised): 6 s on 4 vCPUs (AMD EPYC).", "PBEsol relaxation (4 atoms, 726 k-points, spin-polarised, 6 steps): 15 s on 4 vCPUs (AMD EPYC).", "PBEsol relaxation (4 atoms, 3,888 k-points, spin-polarised, 6 steps): 19 s on 16 vCPUs (AMD EPYC).", "PBEsol DFPT electron–phonon coupling with its ground state and Boltzmann resistivity (4 atoms, 2,250 k-points, 18-point q-mesh, 9,216-point fine k- and q-mesh, spin-polarised): 45 min on 16 vCPUs (Intel Xeon).", "Together these used 12 vCPU-hours."]}}